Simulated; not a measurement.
{"formula": "NaCe2Br6", "space_group": "P-31m", "property": "refractive index and optical absorption", "method": {"name": "r²SCAN+U by independent particles, moved to HSE06's gap, without excitons, local fields, phonons or spin–orbit coupling", "program": "dft", "known_error": "We have no test on magnets, and in our tests on 54 other crystals with direct gaps over 1.2 eV, it missed the refractive index measured below the gap by 3% on average."}, "notes": ["Spin–orbit coupling, which is left out, splits a partly filled f shell, and may change the gap and this spectrum markedly.", "The onsets share the error of HSE06's gap. We have no test on such magnets, and in our tests on 44 magnetic insulators of 3d metals HSE06 missed the measured gap by 0.7 eV on average.", "The remaining notes are on the crystal's structure and ground state.", "In our tests on UO₂, CeO₂ and CeF₃, the gap in r²SCAN+U was about 1 to 3 eV too narrow (against the measured gaps in Chen and Kaltsoyannis, J. Phys. Chem. C 126, 11426, 2022; Lukens et al., Chemical Science, 2023; and Itoh et al., Journal of Luminescence, 2009).", "r²SCAN+U can choose the wrong magnetic order, or give one to a crystal that really has none."], "caution": "Some of these results are doubtful; see the notes after them.", "structure": {"cell": {"a": 7.565, "c": 6.566}, "sites": [["Na", "1a", 0, 0, 0], ["Ce", "2d", "1/3", "2/3", 0.5], ["Br", "6k", 0.3397, 0, 0.2475]], "relaxed_in": "r²SCAN+U (U = 1 eV on Ce)", "starting_structure": "a guess, made by putting other elements into a known structure and scaling its cell"}, "values": {"refractive_index_at_long_wavelengths": 2.24, "electronic_permittivity": 5.01, "refractive_index_at_589_nm": 1.9, "refractive_index_at_589_nm_by_polarisation": {"across c": 1.92, "along c": 1.85}, "birefringence_at_long_wavelengths": 0.982, "birefringence_at_589_nm": 0.125, "abbe_number": null, "onset_of_direct_absorption_at_1_per_μm_eV": 0.8, "onset_above_band_gap_eV": 0.12, "onset_of_direct_absorption_at_10_per_μm_eV": 0.81, "direct_absorption_at_589_nm_per_μm": 2.2, "efficiency_of_an_ideal_solar_cell_0.5_μm_thick_by_direct_absorption_percent": 14.5}, "ground_state": {"method": "r²SCAN+U", "program": "dft", "energy_above_hull_meV_per_atom": 45, "magnetic_order": "ferromagnetic", "kind_of_order_is_decided_in_this_method": false}, "notes_on_the_results": {"notes": ["Every transition is moved up by 0.57 eV, which makes the least direct gap 0.80 eV, as in HSE06. The band gap in HSE06 is 0.68 eV, and without phonons nothing is absorbed between the two.", "The transition across r²SCAN+U's least direct gap, at M, is weak: its Kane energy 2|p|²/m is 0.03 eV, as a mean over polarisations (0.04 across c and 0.00 along c). No transition at that point up to 3.0 eV higher has a mean Kane energy of 1 eV. But absorption is strong just above that gap, so the transition across the least direct gap doesn't describe the edge.", "Some polarisation reaches 1 per μm at 0.80 eV, and at 1.08 eV all of them do, a spread of 0.28 eV. By axis, it is first reached at 0.80 eV across c and 1.03 eV along c.", "Up to 8 eV, the mean ε₂, smoothed by 0.1 eV, has peaks of 7.2 at 0.8 eV and 1.3 at 2.6 eV.", "Light of 589 nm lies above the direct gap, so the index there is the real part of a complex one, which we haven't tested and which can change fast with the wavelength. The mean index rises by 0.1033 from 656 to 486 nm, for an Abbe number of 8.7, which doesn't count, since the crystal absorbs at or near those wavelengths.", "Sunlight (AM1.5G) offers 61.1 mA/cm² above the band gap of 0.68 eV, of which a film 500 nm thick on a mirror, with no reflection at its front, absorbs 40.1 by direct transitions. With only the radiative loss of a perfect absorber with that gap, a film's efficiency would be 14.5%. That is as uncertain as the absorption near the edge.", "The shift exceeds the gap that it corrects, so the strength of the absorption near the edge is uncertain. Where that absorption is strong, the index is uncertain too, even at long wavelengths. In a magnet one shift for all transitions is crude, and those within an ion's own shell, which colour many such crystals, are missing. Its magnetic order, with its orbitals, has less symmetry than the given structure, and so adds to any difference between polarisations. Domains, or warmth, would average that part out. r²SCAN+U misplaces the f levels of Ce, so the transitions from or to them are unreliable.", "The order of its spins splits polarisations that the given structure makes alike, so the spread of the onsets is unsure, and the birefringence may owe something to that order.", "The remaining notes are on the crystal's structure and ground state.", "The crystal's relaxation moved far from the starting structure.", "The magnetic order is undecided, since the lowest states are too close to rank with confidence.", "In its magnetic order, a distortion strains the crystal by up to 1.1% and shifts atoms by up to 0.08 Å, which is averaged out in the structure that is given."]}, "run_times": {"this_property": ["HSE06 single point with band energies, 3 runs (9 atoms, 24 k-points, spin-polarised): from 4.7 min to 8.9 min (both of those: bands at 4 k-points) on 16 vCPUs (Intel Xeon), summing to 20 min.", "PBEsol+U single point, 2 runs (9 atoms, 8 k-points, spin-polarised): 11 s to 2.2 min each on 4 vCPUs (Intel Xeon).", "PBEsol+U search for the lowest filling of the orbitals (9 atoms, 8 k-points, spin-polarised, light settings): 20 s on 4 vCPUs (Intel Xeon).", "r²SCAN+U single point with independent-particle optics, 2 runs (9 atoms, 192 k-points, spin-polarised): 1.8 min (1 k-point for the optics, 37 empty bands) and 6.3 min (80 empty bands, k·p interpolation between the k-points) on 16 vCPUs.", "Together these used 7.7 vCPU-hours."]}}